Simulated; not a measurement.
{"formula": "Ag9Au2Zn", "space_group": "P4/mmm", "property": "orbital make-up of the electronic states", "method": {"name": "r²SCAN, with Löwdin's projections of the states", "program": "our DFT code", "known_error": "In our tests on 61 crystals, our DFT code and VASP agreed within 0.05 eV on a centre and 1 point on a share nine times in ten, but another choice of orbitals often changes a share by 10 to 60% of itself, and typically moves a centre by 0.1 eV, or by 0.3 for an early metal's d and 0.7 for a metal's p."}, "notes": ["Our DFT code projects the states on free atoms' orbitals, made orthogonal by Löwdin's method, and our own script averages over energy, so counts and shares are approximate.", "A shell's centre is the mean energy of the middle 80% of its filled states, over all its element's atoms, and its marks are the means around their 10% and 90% points. Its count includes its share of the bonds, so a formally empty shell has one too.", "In our tests against measurement (in arXiv:1505.05245 and arXiv:2007.11150), r²SCAN put the d states of Zn and Cd 1.6 to 3.2 eV too high.", "Energies are from the Fermi level, and states are counted down to −12 eV, or −17 for Zn 3d. A shell may have gaps between its marks, so its centre is a mean and needn't be a level. Weight in a distant band can pull a mark far out, and the centre too.", "Densities of states are of both spins, and are converged to about 5%, except beside narrow peaks and in dips. Those at the Fermi level are averaged over about 0.1 eV, so beside a steep edge they take in its tail.", "These states are calculated without spin–orbit coupling, which would split Au 5d."], "caution": "Some of these results are doubtful; see the notes after them.", "values": {"filled_shells": {"Ag 4d": {"electrons_per_atom": 9.9, "centre_eV": -4.83, "lower_mark_eV": -6.3, "upper_mark_eV": -3.3}, "Au 5d": {"electrons_per_atom": 9.8, "centre_eV": -4.33, "lower_mark_eV": -6.2, "upper_mark_eV": -2.9}, "Zn 3d": {"electrons_per_atom": 10.0, "centre_eV": -7.69, "lower_mark_eV": -7.8, "upper_mark_eV": -7.1}}, "states_at_the_fermi_level_per_eV_per_atom": 0.26, "mean_states_per_eV_per_atom_in_ranges_from_the_fermi_level": {"−1.5 to 0 eV": 0.25, "−0.3 to 0 eV": 0.26, "0 to 0.3 eV": 0.25, "0 to 1.5 eV": 0.25}, "shares_at_the_fermi_level_percent": {"Ag 4d": 12, "Au 5d": 4, "the rest": 84}, "states_at_the_fermi_level_per_eV_per_atom_of_its_element": {"Ag 4d": 0.041, "Au 5d": 0.058, "Zn 3d": 0.005}}, "structure": {"cell": {"a": 4.101, "c": 12.161}, "sites": [["Ag", "1a", 0, 0, 0], ["Ag", "2e", 0, 0.5, 0.5], ["Ag", "2g", 0, 0, 0.3306], ["Ag", "4i", 0, 0.5, 0.1614], ["Au", "2h", 0.5, 0.5, 0.3312], ["Zn", "1c", 0.5, 0.5, 0]], "relaxed_in": "r²SCAN", "starting_structure": "a calculated one from the Alexandria database"}, "ground_state": {"method": "r²SCAN", "program": "our DFT code", "energy_above_hull_meV_per_atom": 22, "magnetic_order": "none"}, "notes_on_the_results": {"notes": ["Within 1.5 eV of the Fermi level the density of states, per eV and atom and averaged over about 0.1 eV, is highest (0.29) at +0.70 eV. Within 1.5 eV of the Fermi level it is lowest (0.22) at −0.80 eV.", "The rest of the states lies in shells that aren't named, such as most elements' outer s, or in no orbital, as between the atoms. At the Fermi level it is so large that the named shells are a poor description. Most metals' empty p shells aren't projected on, so their neighbours' counts and shares take in part of that weight."]}, "run_times": {"this_property": ["Our DFT code, r²SCAN single point with density of states (12 atoms, 243 k-points, 1,536-point k-mesh for the density of states): 17 s on 16 vCPUs (AMD EPYC)."]}}